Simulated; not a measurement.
{"formula": "Ta2GaC", "space_group": "P6_3/mmc", "property": "core-level shift in X-ray photoemission", "of": {"line": "Ta 4f", "reference": "tantalum, in space group 229"}, "method": {"name": "r²SCAN without spin–orbit coupling, with a core electron lifted to the Fermi level on one atom in a supercell of 72 atoms, and the valence electrons relaxed (ΔSCF). Our own script subtracts the reference crystal's result", "program": "VASP 6.6.1", "known_error": "In our tests on 43 lines of metals it missed the measured shifts by 0.3 eV on average, and Pd's and Pt's in intermetallics were about 0.6 too high."}, "notes": ["A positive shift is a higher binding energy than the reference's. The initial-state part is from the level's depth in the ground state, and the screening part is positive where the hole is screened less well than in the reference. Satellites, vibrations and surfaces are left out.", "The level's depth is from the crystal's own cell, and the screening part from two runs of the supercell with the same settings, with the hole and without. There the hole's atom is a species of its own, and the others may have softer PAW files.", "The reference was calculated at its measured structure."], "structure": {"cell": {"a": 3.105, "c": 13.572}, "sites": [["Ta", "4f", "1/3", "2/3", 0.5909], ["Ga", "2c", "1/3", "2/3", 0.25], ["C", "2a", 0, 0, 0]], "relaxed_in": "r²SCAN", "starting_structure": "a calculated one from the Materials Project"}, "values": {"binding_energy_from_the_fermi_level_eV": 23.04, "binding_energy_shift_eV": 1.44, "initial_state_part_eV": 1.34, "screening_part_eV": 0.1, "counted_from": "the Fermi level", "reference_counted_from": "the Fermi level"}, "ground_state": {"method": "r²SCAN", "program": "our DFT code", "energy_above_hull_meV_per_atom": 0, "magnetic_order": "none"}, "run_times": {"this_property": ["VASP, r²SCAN ground state with its core levels, 2 runs: 19 s (1 atom, 23×23×23 k-mesh) and 66 s (8 atoms, 1,024 k-points) on 16 vCPUs (AMD EPYC).", "VASP, r²SCAN ΔSCF core-level binding energy from a ground state and a core-hole run, 2 runs: 5.0 min (27 atoms, 4×4×4 k-mesh) and 11 min (72 atoms, 48 k-points) on 16 vCPUs.", "Together these used 4.7 vCPU-hours.", "Its runs, timed or not, include those on its reference."]}}